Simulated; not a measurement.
{"formula": "Cs2SnI3Cl", "space_group": "Immm", "property": "orbital make-up of the electronic states", "method": {"name": "r²SCAN+rVV10, with Löwdin's projections of the states", "program": "our DFT code", "known_error": "In our tests on 61 crystals, our DFT code and VASP agreed within 0.05 eV on a centre and 1 point on a share nine times in ten, but another choice of orbitals often changes a share by 10 to 60% of itself, and typically moves a centre by 0.1 eV, or by 0.3 for an early metal's d and 0.7 for a metal's p."}, "notes": ["Our DFT code projects the states on free atoms' orbitals, made orthogonal by Löwdin's method, and our own script averages over energy, so counts and shares are approximate.", "A shell's centre is the mean energy of the middle 80% of its filled states, over all its element's atoms, and its marks are the means around their 10% and 90% points. Its count includes its share of the bonds, so a formally empty shell has one too.", "Energies are from the valence-band top, and states are counted down to −17 eV. A shell may have gaps between its marks, so its centre is a mean and needn't be a level. Weight in a distant band can pull a mark far out, and the centre too.", "The shares of the highest filled and the lowest empty state are means over any states that are degenerate with them. Those within 0.3 eV can differ, since a flatter band nearby can outweigh that state.", "The rest of the states lies in shells that aren't named, such as most elements' outer s, or in no orbital, as between the atoms. Most metals' empty p shells aren't projected on, so their neighbours' counts and shares take in part of that weight.", "The empty d shell of Cs isn't projected on, so the other atoms' shares take in part of that weight.", "These states are calculated without spin–orbit coupling, which would split Cs 5p, I 5p and Sn 5p.", "The remaining notes are on the crystal's structure and ground state.", "With spin–orbit coupling a gap in r²SCAN+rVV10 is usually too narrow, so it needn't be nearer the real one than the gap without."], "caution": "The crystal's structure or ground state is in some doubt; see the notes after the results.", "values": {"filled_shells": {"Cs 5p": {"electrons_per_atom": 6.0, "centre_eV": -8.9, "lower_mark_eV": -9.0, "upper_mark_eV": -8.9}, "Sn 5s": {"electrons_per_atom": 1.9, "centre_eV": -5.98, "lower_mark_eV": -9.3, "upper_mark_eV": -1.0}, "Sn 5p": {"electrons_per_atom": 1.6, "centre_eV": null, "lower_mark_eV": null, "upper_mark_eV": -2.4}, "I 5p": {"electrons_per_atom": 5.5, "centre_eV": -2.56, "lower_mark_eV": -4.1, "upper_mark_eV": -1.9}, "Cl 3p": {"electrons_per_atom": 5.5, "centre_eV": -3.73, "lower_mark_eV": -5.6, "upper_mark_eV": -2.6}}, "shares_within_0.3_eV_of_the_valence_band_top_percent": {"I 5p": 39, "Sn 5s": 34, "Cl 3p": 15, "Sn 5p": 7, "the rest": 4}, "shares_within_0.3_eV_of_the_conduction_band_bottom_percent": {"Sn 5p": 76, "I 5p": 7, "Sn 5s": 1, "Cl 3p": 1, "the rest": 15}, "shares_of_the_highest_filled_state_percent": {"I 5p": 42, "Sn 5s": 38, "Cl 3p": 17, "the rest": 3}, "shares_of_the_lowest_empty_state_percent": {"Sn 5p": 80, "I 5p": 3, "the rest": 16}}, "structure": {"cell": {"a": 5.522, "b": 6.098, "c": 19.31}, "sites": [["Cs", "4i", 0, 0, 0.3608], ["Sn", "2a", 0, 0, 0], ["I", "2d", 0.5, 0, 0.5], ["I", "4i", 0, 0, 0.1645], ["Cl", "2b", 0, 0.5, 0.5]], "relaxed_in": "r²SCAN+rVV10", "starting_structure": "a calculated one from the Alexandria database"}, "ground_state": {"method": "r²SCAN+rVV10", "program": "our DFT code", "energy_above_hull_meV_per_atom": 31, "magnetic_order": "none"}, "notes_on_the_results": {"notes": ["Part of Sn 5p lies far down, among the s bands, which pull its lower mark down to −13.9 eV, and can pull its centre too, which comes out at −5.25 eV, so neither is given as a value.", "The highest energy at which Cs 5p holds most of the states is −8.79 eV, and the next band begins 0.40 eV above that.", "The remaining notes are on the crystal's structure and ground state.", "At its size, the gap in r²SCAN+rVV10 is typically 20 to 40% too narrow, by our tests, and can be under half the real one."]}, "run_times": {"this_property": ["Our DFT code, r²SCAN+rVV10 single point with density of states (7 atoms, 5×5×5 k-mesh, 11×11×11 k-mesh for the density of states): 33 s on 16 vCPUs (Intel Xeon)."]}}